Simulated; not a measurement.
{"formula": "Y2PdAs2", "space_group": "P6_3mc", "property": "Bader charges", "method": {"name": "r²SCAN, with Bader's analysis of the density", "program": "our DFT code", "known_error": "In our tests on over 100 crystals, our DFT code's and VASP's mean charges of an element differed by 0.01 e in the median, and by about 0.3 e at most, in perchlorates, where our DFT code's match a calculation with all the electrons."}, "notes": ["Sites are numbered by element in the order of the structure's list, and are given only where an element's atoms differ by 0.05 e or more.", "A Bader charge is not an oxidation state: in a salt it's usually smaller, and in an alloy it also counts how the atoms share the space.", "Our own script averages the atoms' charges, and gives any maximum of the density on a bond between two like atoms of a non-metal or metalloid to those atoms.", "Electrons between the atoms, as in an electride, count as an atom's unless the density has a maximum there."], "values": {"mean_charges_e": {"Y": 1.81, "Pd": -0.78, "As": -1.43}, "charges_of_unlike_sites_e": {"As1": -1.81, "As2": -1.04}, "mean_basin_volumes_Å3": {"Y": 15.6, "Pd": 20.4, "As": 29.2}}, "structure": {"cell": {"a": 4.258, "c": 14.017}, "sites": [["Y", "2b", "1/3", "2/3", 0], ["Y", "2b", "1/3", "2/3", 0.2677], ["Pd", "2a", 0, 0, 0.1213], ["As", "2a", 0, 0, 0.3874], ["As", "2b", "1/3", "2/3", 0.6436]], "relaxed_in": "r²SCAN", "starting_structure": "a calculated one, made by putting other elements into a structure from the Materials Project or the Crystallography Open Database and relaxing it with the learned potential PET-OMat"}, "ground_state": {"method": "r²SCAN", "program": "our DFT code", "energy_above_hull_meV_per_atom": 23, "magnetic_order": "none"}, "run_times": {"this_property": ["Our DFT code, r²SCAN single point with Bader charges (10 atoms, 576 k-points): 43 s on 4 vCPUs (AMD EPYC)."]}}